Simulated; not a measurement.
{"series": "Capture at the levels of Sb_Ga in zinc-blende GaSb", "what_changes": "the charge", "about": "These values are gathered from the members' own records, and the series may have further members that aren't given here. A pair of members is compared in the methods that have both. The methods disagree on it if two put it in opposite orders, each by more than any stated margin, and it's otherwise too close to tell if one is within that margin. Signs are counted likewise. A percentage is null where the mean size is within the margin. Agreement between methods doesn't show that they're right.", "quantities": [{"quantity": "the level above the valence band, in eV", "methods_and_checks": ["DFT, in supercells of 120 to 224 sites, with the screened hybrid HSE06, r²SCAN with 1/ε∞ of exact exchange (DD-r²SCAN), the middle-range hybrid HISS and plain r²SCAN. Each has its own band edges and its own curves, along the line between the two charges' minima. A small v is a vacancy. HSE06's levels passed their lab check, missing 55 measured ones, mostly in Si, Ge and GaN, by 0.13 eV on average (10% of the gap), while HISS's and r²SCAN's failed it. HSE06's differences within a host missed by 0.14 eV, nearly their own mean size, its only three in oxides were about 0.4 eV too shallow, and no gate oxide or silicon nitride was checked."], "members": [{"member": "(+2/+1)", "DD-r²SCAN": 0.29, "HISS": 0.52, "r²SCAN": 0.14}, {"member": "(+1/0)", "note": "It's outside the gap in r²SCAN.", "HSE06": 0.66, "DD-r²SCAN": 0.63, "HISS": 0.84, "r²SCAN": 0.45}]}, {"quantity": "the mean of the two charges' relaxation energies, in eV", "methods_and_checks": ["DFT, in supercells of 120 to 224 sites, with the screened hybrid HSE06, r²SCAN with 1/ε∞ of exact exchange (DD-r²SCAN), the middle-range hybrid HISS and plain r²SCAN. Each has its own band edges and its own curves, along the line between the two charges' minima. A small v is a vacancy. These missed their lab check: 20 in HSE06, mostly in GaN, were too large by 0.17 eV on average (53% of their mean), as an offset and not a factor, though changes within a host were good to 28%."], "members": [{"member": "(+2/+1)", "HSE06": 0.09, "DD-r²SCAN": 0.09, "HISS": 0.1, "r²SCAN": 0.08}, {"member": "(+1/0)", "HSE06": 0.06, "DD-r²SCAN": 0.05, "HISS": 0.07, "r²SCAN": 0.04}], "agreement": {"margin": 0.03, "all methods": {"on_each_member's_sign": {"disagree": 0}, "on_each_pair's_order": {"agree": 0, "disagree": 0}}, "DD-r²SCAN against HSE06": {"on_each_member's_sign": {"disagree": 0}, "on_each_pair's_order": {"agree": 0, "disagree": 0}, "mean_difference": -0.005, "mean_absolute_difference_as_percent_of_the_mean_size": 6.7, "mean_absolute_difference_in_changes_between_members_as_percent_of_their_mean_size": null}, "HISS against HSE06": {"on_each_member's_sign": {"disagree": 0}, "on_each_pair's_order": {"agree": 0, "disagree": 0}, "mean_difference": 0.01, "mean_absolute_difference_as_percent_of_the_mean_size": 13.3, "mean_absolute_difference_in_changes_between_members_as_percent_of_their_mean_size": null}, "r²SCAN against HSE06": {"on_each_member's_sign": {"disagree": 0}, "on_each_pair's_order": {"agree": 0, "disagree": 0}, "mean_difference": -0.015, "mean_absolute_difference_as_percent_of_the_mean_size": 20.0, "mean_absolute_difference_in_changes_between_members_as_percent_of_their_mean_size": null}}}, {"quantity": "the classical barrier to capturing an electron, in eV, where the level is in the gap and the curves give one under 2.5", "methods_and_checks": ["DFT, in supercells of 120 to 224 sites, with the screened hybrid HSE06, r²SCAN with 1/ε∞ of exact exchange (DD-r²SCAN), the middle-range hybrid HISS and plain r²SCAN. Each has its own band edges and its own curves, along the line between the two charges' minima. A small v is a vacancy. These missed their lab check: half of 16 in HSE06 were 0.12 to 2.3 eV where the measured activation energy is under 0.09, so a high one doesn't show that the real capture is slow."], "members": [{"member": "(+2/+1)", "note": "HSE06's, DD-r²SCAN's, HISS's and r²SCAN's rest on an extended curve."}, {"member": "(+1/0)", "HSE06": 0.01, "DD-r²SCAN": 0.01}]}, {"quantity": "the classical barrier to capturing a hole, in eV, where the level is in the gap and the curves give one under 2.5", "methods_and_checks": ["DFT, in supercells of 120 to 224 sites, with the screened hybrid HSE06, r²SCAN with 1/ε∞ of exact exchange (DD-r²SCAN), the middle-range hybrid HISS and plain r²SCAN. Each has its own band edges and its own curves, along the line between the two charges' minima. A small v is a vacancy. These missed their lab check: half of 16 in HSE06 were 0.12 to 2.3 eV where the measured activation energy is under 0.09, so a high one doesn't show that the real capture is slow."], "members": [{"member": "(+2/+1)", "r²SCAN": 0.01}, {"member": "(+1/0)"}]}]}